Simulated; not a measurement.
{"formula": "La2ZrPt3Si4", "space_group": "P-4m2", "property": "Bader charges", "method": {"name": "r²SCAN, with Bader's analysis of the density", "program": "our DFT code", "known_error": "In our tests on over 100 crystals, our DFT code's and VASP's mean charges of an element differed by 0.01 e in the median, and by about 0.3 e at most, in perchlorates, where our DFT code's match a calculation with all the electrons."}, "notes": ["Sites are numbered by element in the order of the structure's list, and are given only where an element's atoms differ by 0.05 e or more.", "A Bader charge is not an oxidation state: in a salt it's usually smaller, and in an alloy it also counts how the atoms share the space.", "Our own script averages the atoms' charges, and gives any maximum of the density on a bond between two like atoms of a non-metal or metalloid to those atoms.", "Electrons between the atoms, as in an electride, count as an atom's unless the density has a maximum there.", "The values leave out spin–orbit coupling."], "structure": {"cell": {"a": 4.277, "c": 10.554}, "sites": [["La", "2g", 0, 0.5, 0.265], ["Zr", "1a", 0, 0, 0], ["Pt", "1b", 0.5, 0.5, 0], ["Pt", "2g", 0, 0.5, 0.6119], ["Si", "1c", 0.5, 0.5, 0.5], ["Si", "1d", 0, 0, 0.5], ["Si", "2g", 0, 0.5, 0.8485]], "relaxed_in": "r²SCAN", "starting_structure": "a calculated one from the Alexandria database"}, "values": {"mean_charges_e": {"La": 1.59, "Zr": 1.47, "Pt": -1.79, "Si": 0.18}, "charges_of_unlike_sites_e": {"Pt1": -1.48, "Pt2": -1.95, "Si1": 0.9, "Si2": 0.9, "Si3": -0.54}, "mean_basin_volumes_Å3": {"La": 20.8, "Zr": 14.8, "Pt": 24.9, "Si": 15.5}}, "ground_state": {"method": "r²SCAN", "program": "our DFT code", "energy_above_hull_meV_per_atom": 62, "magnetic_order": "none"}, "run_times": {"this_property": ["Our DFT code, r²SCAN single point with Bader charges (10 atoms, 432 k-points): 36 s on 4 vCPUs (AMD EPYC)."]}}